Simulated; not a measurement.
{"material": "amorphous SiO₂/largely crystalline HfO₂ with an oxide layer of 75% Ta and 25% Cs", "family": "dipole layers between amorphous silica and largely crystalline hafnia", "design": {"dopant": "Ta", "codopant": "Cs", "share": 25}, "added_cations_1e14_per_cm2": {"Cs": 1.81, "Ta": 5.44}, "method": "Learned potentials made this structure. NEP89 quenched the two films, and PET-MAD relaxed them, and then, with every mass set to 25 u, melted the middle of the stack at 5000 K, held it at 3200 K for 4.5 ps, cooled it to 1400 K in 9 ps and then to 100 K, and relaxed it. r²SCAN at 500 eV (PAW, Γ point, dipole correction) then relaxed it for up to 12 steps, towards 0.12 eV/Å. Atoms tagged 0 stayed where the potentials put them, and those tagged 2 moved as one body. The undoped stacks' and crystalline oxides' values were calculated beforehand in the DFT code, with the same PAW files. A threshold shift is the vacuum step of a blank, which is the same stack with a layer of HfO₂, less this stack's.", "check_against_measurements": "This method missed its check: for six elements, differences between mean shifts were 0.32 V off, where 0.25 was allowed and predicting no change gives 0.44. That supports a large change's direction, and not its size. The other quantities are unchecked. No measured shift was compared for Cs.", "limits": "There is no silicon channel, gate metal or fixed charge, and the layer was put at the interface by hand. The potentials have no explicit long-range electrostatics. PET-MAD's energies favour large dipoles more than r²SCAN's do, so it probably exaggerates differences between layers. The slab's free faces can set its gap. The melt's height is fixed by an assumed volume for each oxide, which the added thickness mostly repeats.", "note": "This is one small glass. Its step scatters from glass to glass by 0.6 to 1.2 V, depending on the layer, so only the mean of many is a prediction. A state's shares are as the DFT code divides it among the atoms, and another division would give other shares.", "zero_of_the_shifts": "The blank only adds HfO₂ to HfO₂, which should shift nothing, yet its vacuum step lies 0.26 ± 0.05 V from that of the stack with no layer, for an unknown cause. So the zero of these shifts is unsure by about that much, and those from the blank were mostly more negative than the measured ones.", "threshold_shift_of_all_cells_V": {"mean": -0.837, "standard_error": 0.093, "cells": 128, "mean_from_the_stack_with_no_layer": -0.572}, "r2SCAN": {"vacuum_step_hafnia_less_silica_eV": -0.374, "slab_gap_eV": 3.398, "highest_filled_state_shares": {"O": 0.95, "Si": 0.0, "Hf": 0.04, "Ta": 0.0, "Cs": 0.0}, "lowest_empty_state_shares": {"O": 0.34, "Si": 0.01, "Hf": 0.04, "Ta": 0.61, "Cs": 0.0}, "threshold_shift_V": -1.403, "largest_force_left_eV_per_angstrom": 0.091, "dopants": {"Cs": {"effective_coordination_number": 7.43, "oxygen_bond_angstrom": 3.199, "share_of_its_oxygens_on_Si": 0.88, "share_of_its_oxygens_on_Hf": 0.18}, "Ta": {"effective_coordination_number": 5.0, "oxygen_bond_angstrom": 1.95, "share_of_its_oxygens_on_Si": 0.46, "share_of_its_oxygens_on_Hf": 0.5}}, "Si_O_Si_bridges": 39, "oxygens_on_one_Si": 19, "O_O_bonds": 0}, "structure_from_the_learned_potentials": {"cell_angstrom": [10.5, 10.5, 30.0], "elements": "O O Si O Si Si Si O O O O Si O O O O O O O Si O Si O Si O Si Si O O Si O Si O O O O O Si O O Si O Si Si O O Si O O O O Si Si O O O Si O Si O O O O O O O O Si O Si Si O O O O O Hf O O Hf Hf Hf O O Hf O O O O O Hf O O Hf Hf Hf Hf O O O O O Hf O Hf O O O Hf O O O O O O O Hf Hf Hf Hf Hf O Hf Hf O O O O O O Hf O O Hf O O O Hf O O Hf O O O O Ta O Ta Ta O O O O Ta O O Ta O O Cs O O O O O Ta O Cs", "tags": "101011100100100101101010100100100100001110111010000001001110011101100010112121111111211222211212121111211221211222221111112121111111211112211111111111111111111111111111", "positions_angstrom": [[4.056, 1.587, 9.919], [4.858, 1.587, 7.535], [4.983, 6.881, 9.414], [4.294, 5.002, 6.613], [1.565, 1.968, 14.692], [5.422, 2.235, 10.649], [3.599, 10.395, 15.188], [9.667, 4.363, 6.017], [8.791, 8.791, 8.161], [2.669, 2.407, 13.572], [9.619, 6.216, 7.681], [8.195, 3.984, 6.638], [4.335, 5.969, 10.547], [8.882, 0.385, 5.066], [7.023, 5.058, 6.282], [8.348, 5.258, 10.487], [2.601, 3.229, 5.801], [5.865, 1.864, 17.406], [8.624, 2.741, 10.677], [2.325, 1.642, 5.902], [8.466, 5.756, 16.628], [7.65, 1.052, 5.912], [5.737, 8.143, 10.14], [9.894, 7.629, 8.417], [3.575, 9.844, 13.665], [5.708, 5.776, 6.87], [1.197, 8.036, 6.141], [9.926, 6.484, 12.437], [0.794, 8.129, 7.739], [0.125, 5.529, 6.587], [7.896, 1.267, 15.071], [8.999, 10.402, 8.166], [2.305, 1.253, 7.505], [3.455, 4.165, 20.189], [0.942, 1.291, 5.16], [7.701, 0.554, 7.464], [5.988, 5.991, 8.457], [3.509, 1.893, 8.412], [6.58, 1.09, 10.777], [7.894, 7.649, 11.441], [3.702, 3.483, 12.991], [0.524, 9.231, 5.289], [6.385, 8.13, 11.63], [7.184, 4.988, 17.63], [4.822, 2.738, 12.064], [8.339, 3.732, 8.235], [9.959, 7.54, 13.704], [3.242, 3.494, 8.422], [4.696, 9.592, 6.978], [5.389, 7.23, 6.208], [7.774, 2.646, 5.859], [4.857, 0.524, 6.277], [4.173, 8.086, 6.886], [6.241, 3.488, 9.935], [3.883, 7.493, 8.379], [3.593, 0.827, 5.293], [7.844, 3.857, 9.788], [10.43, 0.209, 15.906], [9.054, 6.608, 11.069], [1.544, 5.079, 7.247], [6.196, 0.616, 5.378], [8.667, 0.789, 12.428], [5.258, 0.024, 15.344], [10.03, 7.314, 9.987], [0.556, 6.672, 5.52], [9.016, 0.349, 9.745], [0.929, 7.523, 14.426], [10.387, 0.167, 5.646], [2.803, 8.039, 6.025], [2.924, 4.26, 7.016], [8.216, 1.179, 10.939], [10.269, 0.291, 7.256], [4.931, 2.626, 21.864], [8.518, 0.795, 22.082], [6.012, 4.354, 23.11], [8.411, 0.605, 17.913], [1.738, 6.1, 24.087], [4.936, 6.081, 21.587], [9.592, 6.227, 19.765], [1.2, 6.278, 20.319], [4.817, 6.343, 19.26], [4.486, 2.909, 18.693], [4.512, 4.415, 14.032], [8.325, 7.846, 22.017], [9.423, 0.852, 23.865], [3.811, 3.837, 16.88], [7.458, 9.781, 20.35], [6.011, 0.854, 23.118], [8.209, 2.602, 24.212], [3.067, 7.852, 24.048], [6.9, 6.106, 22.492], [3.405, 9.572, 18.839], [8.732, 8.289, 18.0], [1.738, 9.598, 24.091], [3.954, 7.811, 22.204], [6.901, 2.603, 22.492], [1.579, 2.833, 20.357], [8.207, 6.096, 24.207], [7.301, 5.814, 20.555], [2.393, 7.493, 11.83], [2.187, 0.911, 20.776], [5.709, 4.525, 18.749], [9.424, 4.352, 23.852], [3.111, 7.395, 20.21], [4.573, 5.45, 15.82], [3.063, 0.85, 24.038], [10.486, 2.594, 23.149], [2.538, 1.003, 15.619], [6.901, 9.604, 22.495], [8.408, 4.281, 22.157], [2.445, 6.099, 22.218], [8.206, 9.598, 24.218], [10.485, 6.099, 23.151], [10.485, 9.598, 23.16], [6.01, 7.854, 23.119], [0.698, 4.347, 24.925], [4.016, 4.366, 22.252], [3.906, 0.932, 22.106], [5.26, 9.827, 19.341], [9.002, 4.332, 20.19], [1.848, 4.061, 17.154], [5.848, 7.92, 19.915], [9.423, 7.852, 23.861], [8.044, 7.577, 19.876], [3.065, 4.354, 24.037], [0.534, 8.133, 20.471], [2.351, 2.582, 18.501], [2.499, 9.388, 22.165], [9.795, 9.114, 13.344], [8.329, 9.401, 15.77], [5.121, 8.559, 14.109], [4.9, 9.656, 21.557], [0.697, 0.852, 24.934], [8.624, 1.044, 19.993], [8.224, 4.015, 18.38], [2.246, 5.66, 15.918], [0.509, 4.464, 20.976], [1.736, 2.599, 24.085], [0.696, 7.846, 24.932], [4.813, 1.241, 19.808], [1.885, 9.508, 20.102], [2.496, 2.782, 22.239], [7.452, 2.53, 20.493], [0.17, 10.33, 19.019], [6.834, 6.598, 18.096], [9.918, 9.738, 17.416], [1.392, 5.35, 18.551], [7.8, 7.475, 16.355], [3.562, 6.3, 12.314], [6.31, 4.636, 16.281], [0.812, 8.304, 17.047], [0.946, 3.098, 15.641], [8.75, 7.125, 14.652], [2.085, 7.53, 15.892], [6.312, 9.351, 12.67], [3.696, 6.993, 14.316], [6.824, 0.554, 16.598], [6.247, 9.556, 17.601], [0.357, 1.32, 13.792], [8.256, 4.083, 14.037], [10.098, 2.419, 19.902], [2.757, 4.571, 12.215], [6.082, 7.391, 15.511], [3.332, 8.991, 15.996], [5.454, 7.11, 12.558], [9.297, 0.246, 14.239], [4.062, 6.646, 17.441], [1.616, 10.216, 11.315]]}, "structure_after_r2SCAN": {"cell_angstrom": [10.5, 10.5, 30.0], "elements": "O O Si O Si Si Si O O O O Si O O O O O O O Si O Si O Si O Si Si O O Si O Si O O O O O Si O O Si O Si Si O O Si O O O O Si Si O O O Si O Si O O O O O O O O Si O Si Si O O O O O Hf O O Hf Hf Hf O O Hf O O O O O Hf O O Hf Hf Hf Hf O O O O O Hf O Hf O O O Hf O O O O O O O Hf Hf Hf Hf Hf O Hf Hf O O O O O O Hf O O Hf O O O Hf O O Hf O O O O Ta O Ta Ta O O O O Ta O O Ta O O Cs O O O O O Ta O Cs", "tags": "101011100100100101101010100100100100001110111010000001001110011101100010112121111111211222211212121111211221211222221111112121111111211112211111111111111111111111111111", "positions_angstrom": [[4.034, 1.5, 9.888], [4.858, 1.587, 7.535], [4.957, 6.835, 9.415], [4.294, 5.002, 6.613], [1.454, 1.647, 14.489], [5.439, 2.063, 10.599], [3.48, 10.114, 15.015], [9.667, 4.363, 6.017], [8.791, 8.791, 8.161], [2.55, 2.126, 13.373], [9.619, 6.216, 7.681], [8.195, 3.984, 6.638], [4.28, 5.854, 10.459], [8.882, 0.385, 5.066], [7.023, 5.058, 6.282], [8.353, 5.137, 10.455], [2.601, 3.229, 5.801], [5.743, 1.562, 17.226], [8.576, 2.623, 10.69], [2.325, 1.642, 5.902], [8.32, 5.28, 16.464], [7.65, 1.052, 5.912], [5.706, 8.061, 10.191], [9.894, 7.629, 8.417], [3.467, 9.536, 13.512], [5.708, 5.776, 6.87], [1.197, 8.036, 6.141], [9.975, 6.237, 12.369], [0.794, 8.129, 7.739], [0.125, 5.529, 6.587], [7.795, 0.889, 14.967], [8.999, 10.402, 8.166], [2.305, 1.253, 7.505], [3.242, 3.643, 19.991], [0.942, 1.291, 5.16], [7.701, 0.554, 7.464], [5.988, 5.991, 8.457], [3.509, 1.893, 8.412], [6.585, 0.91, 10.648], [7.853, 7.426, 11.486], [3.597, 3.176, 12.777], [0.524, 9.231, 5.289], [6.352, 7.923, 11.677], [6.99, 4.542, 17.412], [4.864, 2.446, 12.054], [8.339, 3.732, 8.235], [10.017, 7.234, 13.682], [3.242, 3.494, 8.422], [4.696, 9.592, 6.978], [5.389, 7.23, 6.208], [7.774, 2.646, 5.859], [4.857, 0.524, 6.277], [4.173, 8.086, 6.886], [6.226, 3.36, 9.921], [3.883, 7.493, 8.379], [3.593, 0.827, 5.293], [7.83, 3.751, 9.786], [10.327, -0.119, 15.808], [9.059, 6.472, 11.052], [1.544, 5.079, 7.247], [6.196, 0.616, 5.378], [8.59, 0.548, 12.367], [5.126, -0.231, 15.193], [9.984, 7.282, 9.985], [0.556, 6.672, 5.52], [9.081, 0.306, 9.729], [0.921, 7.267, 14.483], [10.387, 0.167, 5.646], [2.803, 8.039, 6.025], [2.924, 4.26, 7.016], [8.203, 1.045, 10.91], [10.269, 0.291, 7.256], [4.701, 2.1, 21.652], [8.275, 0.272, 21.887], [5.775, 3.829, 22.898], [8.249, 0.19, 17.745], [1.5, 5.575, 23.875], [4.708, 5.565, 21.346], [9.37, 5.705, 19.561], [0.967, 5.781, 20.13], [4.577, 5.908, 19.085], [4.252, 2.475, 18.483], [4.293, 4.225, 13.797], [8.086, 7.32, 21.813], [9.185, 0.326, 23.653], [3.619, 3.451, 16.67], [7.237, 9.264, 20.156], [5.773, 0.328, 22.905], [7.971, 2.076, 23.999], [2.83, 7.327, 23.836], [6.663, 5.581, 22.28], [3.186, 9.053, 18.679], [8.607, 7.838, 17.848], [1.5, 9.072, 23.878], [3.717, 7.297, 22.005], [6.664, 2.078, 22.28], [1.352, 2.293, 20.132], [7.969, 5.571, 23.995], [7.07, 5.307, 20.342], [2.261, 7.106, 11.856], [1.985, 0.391, 20.536], [5.453, 4.127, 18.489], [9.187, 3.827, 23.64], [2.878, 6.876, 20.003], [4.416, 5.053, 15.649], [2.826, 0.324, 23.826], [10.249, 2.069, 22.936], [2.439, 0.738, 15.449], [6.664, 9.078, 22.283], [8.17, 3.769, 21.948], [2.23, 5.577, 22.014], [7.969, 9.072, 24.006], [10.248, 5.574, 22.939], [10.247, 9.072, 22.948], [5.773, 7.328, 22.907], [0.46, 3.822, 24.713], [3.783, 3.844, 22.045], [3.672, 0.417, 21.917], [5.036, 9.362, 19.146], [8.768, 3.81, 19.984], [1.656, 3.714, 16.924], [5.624, 7.433, 19.709], [9.185, 7.327, 23.648], [7.85, 7.071, 19.686], [2.828, 3.828, 23.825], [0.292, 7.621, 20.338], [2.106, 2.183, 18.253], [2.269, 8.875, 21.956], [9.741, 8.774, 13.249], [8.282, 9.003, 15.663], [5.004, 8.242, 14.098], [4.67, 9.152, 21.345], [0.46, 0.327, 24.722], [8.429, 0.518, 19.813], [7.982, 3.531, 18.176], [2.101, 5.254, 15.664], [0.306, 3.95, 20.724], [1.499, 2.074, 23.873], [0.459, 7.321, 24.72], [4.583, 0.778, 19.536], [1.629, 8.996, 19.896], [2.263, 2.252, 22.029], [7.233, 2.011, 20.291], [-0.119, 9.878, 18.955], [6.663, 6.154, 17.886], [9.775, 9.323, 17.256], [1.24, 5.042, 18.292], [7.737, 7.034, 16.208], [3.502, 5.961, 12.25], [6.147, 4.217, 16.037], [0.78, 7.996, 17.057], [0.762, 2.78, 15.381], [8.806, 6.73, 14.597], [2.117, 7.152, 15.974], [6.293, 9.092, 12.767], [3.616, 6.68, 14.271], [6.675, 0.227, 16.459], [6.044, 9.216, 17.423], [0.301, 0.905, 13.623], [8.425, 3.709, 13.947], [9.868, 1.922, 19.721], [2.743, 4.216, 11.865], [6.019, 7.028, 15.393], [3.266, 8.712, 15.848], [5.364, 6.874, 12.51], [9.216, -0.116, 14.149], [3.765, 6.355, 17.199], [1.628, 9.85, 11.223]]}, "run_times": ["melt and quench of 2 cells with the learned potential PET-MAD, 64 runs (168 atoms): 2,110 to 6,771 s each on 4 vCPUs (AMD EPYC, Intel Xeon).", "r²SCAN relaxation, 128 runs (168 atoms): 144 to 1,174 s each on 16 vCPUs (AMD EPYC, Intel Xeon).", "HSE06 single point, 4 runs (168 atoms): 467 to 1,101 s each on 16 vCPUs (AMD EPYC)."]}